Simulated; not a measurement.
{"formula": "YRhB4", "space_group": "Pbam", "property": "vacancy", "of": {"defect": "B vacancy", "site": ["B", "4h", 0.112, 0.5467, 0.5], "charge": 0}, "method": {"name": "r²SCAN supercell, relaxed in a fixed cell", "program": "dft", "known_error": "In 25 pure metals the vacancy's energy was 0.3 eV from the measured one on average and up to 1.1 eV off; no alloy or metallic compound was checked, and of magnetic compounds only two oxides, whose O vacancies were 0.3 and 0.9 eV too high."}, "notes": ["It is in a supercell of 96 atoms that repeats every 9.3 Å.", "In the compound the chemical potential of B is at most its element's, and wherever it is lower, the vacancy costs less by as much.", "An element's sites are numbered in the order in which the structure lists them.", "The remaining notes are on the crystal's structure and ground state.", "A real form can lie above another if it is made at high pressure or temperature. DFT can also misrank two forms, as r²SCAN puts rutile above anatase, and hcp Co above bcc."], "structure": {"cell": {"a": 5.954, "b": 11.547, "c": 3.557}, "sites": [["Y", "4g", 0.131, 0.1489, 0], ["Rh", "4g", 0.142, 0.4057, 0], ["B", "4h", 0.0224, 0.6922, 0.5], ["B", "4h", 0.112, 0.5467, 0.5], ["B", "4h", 0.1368, 0.9692, 0.5], ["B", "4h", 0.2109, 0.8132, 0.5]], "relaxed_in": "r²SCAN", "starting_structure": "a calculated one from the Materials Project"}, "values": {"formation_energy_with_its_atom_put_in_its_element_eV": 1.12, "the_same_with_no_atom_moved_eV": 1.54, "element_as": "α-rhombohedral B (space group R-3m)", "change_of_net_moment_muB": 0.0}, "ground_state": {"method": "r²SCAN", "program": "dft", "energy_above_hull_meV_per_atom": 7, "magnetic_order": "none"}, "notes_on_the_results": {"notes": ["Of the sites that DFT relaxed, the cheapest is B2.", "Relaxing moves the nearest atoms: 3 B by between 0.17 Å inwards and 0.12 Å outwards.", "A learned potential (PET-OMat) gave DFT its first guesses, and found no other low minimum by pushing the atoms around this vacancy. Also relaxed: B4, 1.06 eV higher (its largest move is B's 0.20 Å). That comparison is only on the relaxation's coarser k-points. Further sites were relaxed only with that potential, which puts B3 and B1 higher, though it can misrank them.", "The remaining notes are on the crystal's structure and ground state.", "The crystal lies 7 meV per atom above another structure of this formula, one built by analogy with a form of YNiB₄, in space group I4/mmm."]}, "run_times": {"this_property": ["The learned potential PET-OMat, relaxations of a supercell with a vacancy (95 atoms, 4 defect positions): 39 s on 16 vCPUs (AMD EPYC).", "r²SCAN relaxation in a fixed cell, 3 runs (16 k-points): from 35 s (95 atoms, 5 steps) to 53 s (95 atoms, 7 steps) on 16 vCPUs (AMD EPYC), summing to 2.2 min.", "r²SCAN single point, 8 runs: from 23 s (24 atoms, 600 k-points) to 3.0 min (95 atoms, 150 k-points) on 16 vCPUs (AMD EPYC), summing to 7.7 min.", "r²SCAN single point (24 atoms, 64 k-points): 12 s on 4 vCPUs (AMD EPYC).", "Together these used 2.8 vCPU-hours.", "Its runs, timed or not, include those on the perfect crystal, but not any shared ones behind its element's energy."]}}